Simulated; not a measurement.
{"property": "capture of carriers at a defect's level", "host": "cuprite Cu₂O", "formula": "Cu2O", "space_group": "Pn-3m", "defect": "N on a site of O", "symbol": "N_O", "level": "(0/-1)", "series": ["Capture at the levels of N_O in cuprite Cu₂O", "Capture at the (0/-1) level of N_O in cuprite Cu₂O, alone and with a neighbouring defect", "Capture at the (0/-1) level of defects on a site of O in cuprite Cu₂O", "Capture at the (0/-1) level of N on an anion's site, in several hosts"], "method": "Every value is calculated by DFT, and not measured, in our plane-wave PAW DFT code. Each is under its method's name: the screened hybrid HSE06; DD-r²SCAN, which is r²SCAN with a share of 1/ε∞ = 0.156 of unscreened exact exchange; the middle-range hybrid HISS; or plain r²SCAN, whose gap is too narrow. The cell has 120 sites, on r²SCAN's lattice, with one mean-value k-point and smooth cutoffs centred on 510 eV (HSE06 and HISS) and 540 eV (DD-r²SCAN and r²SCAN). Each charge's start came from a search of many sites, shapes and spins in r²SCAN and HSE06, on an earlier build. HSE06 relaxed those starts. To find two states that a downhill path joins, one charge's structure is then given the other charge and relaxed. Each method relaxed both states at those spins, and followed each along the line through the minima, with closed shells kept unpolarised. Lower electronic states were searched for at both minima's structures, and not at the other points. The points take a looser SCF tolerance than the default, which moved a test's energy by under 0.2 meV. Where the carrier leaves its orbital on the defect, the difference of the two curves is extended as a straight line. Levels have Kumagai and Oba's correction (Phys. Rev. B 89, 195205), and count from that method's own band edges. The ions beyond the cell are added, as a second vibration that a point charge displaces, to the relaxation energies, Huang–Rhys factors, light, barriers and cross-sections. Cross-sections follow Alkauskas, Yan and Van de Walle (Phys. Rev. B 90, 075202), on each method's anharmonic curves. All take HSE06's electron–phonon coupling with the bands within 26 meV of the edge, uncorrected for the cell's charge, and a point charge's Sommerfeld factor at HSE06's harmonic mean mass. That analysis is by our own code. There is no spin–orbit coupling, dispersion term, vibrational entropy or narrowing of the gap by vibrations.", "lab_check": {"result": "This kind missed most of the marks that were set before it was compared with measurements. Only its levels passed. The figures are HSE06's, mostly for Si, Ge and GaN, and no gate oxide or silicon nitride was checked.", "levels": "Passed in HSE06 and DD-r²SCAN, and missed in the other two. 55 of 57 were found, and missed by 0.13 eV on average (10% of the gap), and by up to 0.67. DD-r²SCAN's missed by 0.13, HISS's by 0.18 and r²SCAN's by 0.28. Differences within a host missed by 0.14 eV, which is 90% of their mean size, though those over 0.2 eV had the right sign in 93% of pairs. The only three in oxides (Ga₂O₃ and ZnO) were all about 0.4 eV too shallow (34 to 71% of their depth). HSE06's gaps of GaN and AlN are 8% too narrow, and the other hybrids' 5 to 16% too wide. Oxides' gaps may be further off.", "relaxation_energies": "Missed. 20 were too large by 0.17 eV on average (53% of the measured mean), as an offset and not a factor, and the other hybrids' were larger still. In GaN about 0.07 eV of that comes from how the measured ones are defined. Changes within a host were good to 28%, and those over 0.1 eV had the right sign in 96% of pairs. Ten phonon energies were 37% too low, largely as they leave out the ions beyond the cell.", "light": "Missed. All 16 energies were too low, by 0.45 eV on average (17%; DD-r²SCAN's missed by 12% and HISS's by 11%) and by up to 1.3 in ZnO, though changes over 0.2 eV within a host all had the right sign. Ten widths in GaN were within 11% on average, but their order was unreliable.", "cross_sections": "Missed badly. 30 of 44 got a value. The 16 that release under three times their relaxation energy were off by a median factor of 10, and by up to 10⁵. The other 14 were off by a median factor of about 6,000, and by up to 10¹⁰ or more, nearly all too low, as were all 7 at attractive centres.", "barriers": "Missed. The cross-sections' own had a value for only 11, which missed by 0.02 eV on average, or as much as their size. Of the 16 classical barriers on the curves, 8 were under 0.1 eV, and the rest were 0.12 to 2.3 eV. So a high barrier or a small cross-section here doesn't show that the real capture is slow."}, "known_error": "A random sample, of 69 levels of 25 defects, was repeated in HSE06 in a cell about twice as large, at one k-point. In gaps over 2 eV the levels moved by 0.3% of the gap on average, the relaxation energies by 1.5% of their mean and the barriers by 5% of theirs. In narrower gaps those were 1.3%, 7% and 27%, the last mostly in a few cases. Cross-sections typically moved under twofold, but at worst by over 10⁵ (in Ge). By the later, fuller set of those repeats, about one in nine distances between the minima, and one in seven Huang–Rhys factors, moved by 10% or more. Searching 26 crossings in all coordinates changed their barriers by about 20% of their mean, and lowered 5 by over 0.1 eV. In a small cell, VASP's HSE06 repeated 172 sums of the two relaxation energies to 0.3% of their mean in the wider gaps, and to 0.5% in the narrower. In one more it ended in another electronic state, and was 55% higher. A barrier that rests on an extended curve is rough. Searching 61 defects again, with three times the random moves, found a lower state at 7 of their 183 stable charges (4%).", "definitions": "Q is the mass-weighted distance along the straight line from the higher charge's minimum (x = 0) to the lower's (x = 1). A charge's relaxation energy is its energy at the other's structure above its own minimum. Its phonon energy is from the cell's curvature along Q about that minimum, and its Huang–Rhys factor counts the phonons in its relaxation. A barrier on the curves is the least classical energy at which the two states meet, with the carrier at its band's edge. Tunnelling or a crossing off the line can make a real activation energy far lower, and a repulsive centre's field adds to it. Marcus's is (released − λ)²/4λ, for the mean relaxation energy λ, where the two are within twofold. A capture is inverted if it releases more than the final charge's relaxation energy. Light's energies are vertical ones, between the level and that band's edge. They're given where they lie in the gap and both charges keep the carrier on the defect, and don't show that it glows. A width is at half height, for a Gaussian. It takes one vibration along the line for all those in the cell, and so is narrower than they would give wherever soft and stiff ones both take part. A cross-section is for direct capture by many phonons alone, into one final structure, and is the coefficient over √(3kT/m), with the density-of-states mass. It leaves out capture through excited or hydrogen-like states, other vibrations, Auger capture and light, so a real one can be far larger. The carrier is taken to be in its band, though many oxides trap holes by themselves. A host's atom between the sites, with an empty site beside it, has sometimes just swung aside by about 1 Å, with its bonds whole. A small v is a vacancy.", "notes_with_values_in_HSE06_unless_they_name_another_method": ["Some of these results are doubtful; see the notes after them."], "band_gap_eV": {"HSE06": 2.03, "DD-r²SCAN": 2.14, "HISS": 2.86, "r²SCAN": 0.79}, "level_above_valence_band_eV": {"HSE06": 0.65, "DD-r²SCAN": 0.74, "HISS": 0.89, "r²SCAN": 0.28}, "distance_between_the_minima_u½Å": {"HSE06": 2.43, "DD-r²SCAN": 2.39, "HISS": 2.9, "r²SCAN": 1.53}, "longest_move_of_an_atom_Å": {"HSE06": 0.09, "DD-r²SCAN": 0.09, "HISS": 0.17, "r²SCAN": 0.06}, "part_of_each_relaxation_energy_from_ions_beyond_the_cell_eV": 0.03, "states": [{"charge": 0, "net_spin_μB": 1, "structure_in_HSE06": "One N lies on a 4-fold site of O, with 4 Cu at 1.80 Å.", "relaxation_energy_eV": {"HSE06": 0.08, "DD-r²SCAN": 0.07, "HISS": 0.11, "r²SCAN": 0.05}, "phonon_energy_meV": {"HSE06": 8, "DD-r²SCAN": 8, "HISS": 9, "r²SCAN": 7}, "Huang_Rhys_factor": {"HSE06": 5.9, "DD-r²SCAN": 5.6, "HISS": 8.7, "r²SCAN": 2.4}}, {"charge": -1, "net_spin_μB": 0, "structure_in_HSE06": "One N lies on a 4-fold site of O, with 4 Cu at 1.81 Å.", "relaxation_energy_eV": {"HSE06": 0.08, "DD-r²SCAN": 0.08, "HISS": 0.13, "r²SCAN": 0.05}, "phonon_energy_meV": {"HSE06": 8, "DD-r²SCAN": 8, "HISS": 10, "r²SCAN": 7}, "Huang_Rhys_factor": {"HSE06": 6.2, "DD-r²SCAN": 5.8, "HISS": 10.0, "r²SCAN": 2.4}}], "electron_capture": {"reaction": "N_O(0) + e⁻ → N_O(-1)", "centre": "neutral", "energy_released_eV": {"HSE06": 1.38, "DD-r²SCAN": 1.41, "HISS": 1.97, "r²SCAN": 0.51}, "barrier_rests_on_an_extended_curve_in": "HISS", "barrier_on_the_curves_eV": {"HSE06": "over 2.5", "DD-r²SCAN": "over 2.5", "HISS": "over 2.5"}, "Marcus's_barrier_eV": {"HSE06": "over 2.5", "DD-r²SCAN": "over 2.5", "HISS": "over 2.5", "r²SCAN": 1.11}, "emitted_light_eV": {"HSE06": 1.3, "DD-r²SCAN": 1.33, "HISS": 1.83, "r²SCAN": 0.46}, "its_width_at_0_K_eV": {"HSE06": 0.13, "DD-r²SCAN": 0.12, "HISS": 0.14, "r²SCAN": 0.12}, "absorbed_light_that_frees_the_carrier_eV": {"HSE06": 1.46, "DD-r²SCAN": 1.48, "HISS": 2.08, "r²SCAN": 0.56}, "doubts_on_the_cross_section": "In HSE06 the capture releases over three times its relaxation energy, where one vibration gives far too little, and other routes usually take over.", "direct_multiphonon_cross_section_at_300_K_cm²": {"HSE06": "under 1e-24", "DD-r²SCAN": "under 1e-24", "HISS": "under 1e-24", "r²SCAN": 1.1e-22}, "in_HSE06": {"coupling_eV_per_u½Å": 0.0006, "coupling_taken_at": "N_O(0)", "Sommerfeld_factor_at_300_K": 1.0}}, "hole_capture": {"reaction": "N_O(-1) + h⁺ → N_O(0)", "centre": "attractive", "energy_released_eV": {"HSE06": 0.65, "DD-r²SCAN": 0.74, "HISS": 0.89, "r²SCAN": 0.28}, "barrier_rests_on_an_extended_curve_in": "HSE06, DD-r²SCAN, HISS and r²SCAN", "Marcus's_barrier_eV": {"HSE06": 1.05, "DD-r²SCAN": 1.46, "HISS": 1.22, "r²SCAN": 0.29}, "emitted_light_eV": {"HSE06": 0.58, "DD-r²SCAN": 0.66, "HISS": 0.78, "r²SCAN": 0.24}, "its_width_at_0_K_eV": {"HSE06": 0.12, "DD-r²SCAN": 0.12, "r²SCAN": 0.12}, "absorbed_light_that_frees_the_carrier_eV": {"HSE06": 0.73, "DD-r²SCAN": 0.81, "HISS": 1.02, "r²SCAN": 0.33}, "doubts_on_the_cross_section": "In HSE06 the capture releases over three times its relaxation energy, where one vibration gives far too little, and other routes usually take over. An attractive centre often captures much faster through its hydrogen-like states.", "direct_multiphonon_cross_section_at_300_K_cm²": {"HSE06": 5.2e-20, "DD-r²SCAN": 1.5e-21, "HISS": 1.2e-22, "r²SCAN": 8.5e-16}, "its_range_among_the_hybrids_in_decades": 2.6, "in_HSE06": {"coupling_eV_per_u½Å": 0.0083, "coupling_taken_at": "N_O(0)", "Sommerfeld_factor_at_300_K": 16.0, "coefficient_at_300_K_cm³_per_s": 4.4e-13, "cross_section_cm²": {"150 K": 2e-20, "450 K": 1.8e-19}, "its_activation_energy_near_300_K_eV": 0.06}}, "agreement_between_methods": {"the_level_lies": {"in the gap's lower half": "HSE06, DD-r²SCAN, HISS and r²SCAN"}, "the_lower_barrier_on_the_curves_is": {"the hole's": "HSE06, DD-r²SCAN, HISS and r²SCAN"}, "the_electron's_capture_is": {"inverted": "HSE06, DD-r²SCAN, HISS and r²SCAN"}, "the_hole's_capture_is": {"inverted": "HSE06, DD-r²SCAN, HISS and r²SCAN"}, "range_of_λ_among_the_hybrids_as_percent_of_its_mean": 51}, "atoms_in_HSE06": {"orbital_that_takes_the_carrier": "By Löwdin's projections at x = 0.5 and one k-point, which can make like atoms differ, it has 16% on N1 (mostly p), 14% on Cu1 (mostly d), 12% on Cu2 (mostly d), 8% on Cu3 (mostly d), 7% on Cu4 (mostly d) and 6% on Cu5 (mostly d), and 7% on the half of the atoms that is furthest from the defect.", "bonds_and_near_distances_that_change_most_Å_from_0_to_-1": ["O4–Cu7 1.837 → 1.847", "O3–Cu8 1.837 → 1.847", "O4–Cu6 1.837 → 1.847", "Cu5–O3 1.838 → 1.848", "Cu6–O1 1.836 → 1.845", "Cu4–O2 1.857 → 1.867"], "columns": "atom | place at x = 0, in Å from the defect's middle | move to x = 1, in Å | moments at x = 0 and 1, in μB | Bader charges likewise", "nearest_atoms": ["N1 | 0.00 0.00 0.00 | 0.00 0.07 0.02 | 0.15 0.00 | -1.20 -1.25", "Cu2 | -1.01 1.09 -1.02 | -0.03 0.03 -0.01 | 0.14 0.00 | 0.58 0.49", "Cu3 | -1.03 -1.01 1.08 | 0.00 0.04 -0.01 | 0.09 0.00 | 0.55 0.49", "Cu4 | 1.05 -1.02 -1.05 | 0.00 0.04 0.03 | 0.07 0.00 | 0.54 0.49", "Cu5 | -3.08 -0.97 -1.02 | -0.09 -0.02 -0.02 | 0.09 0.00 | 0.61 0.57", "Cu6 | 3.10 -0.97 1.07 | 0.08 -0.02 0.01 | 0.08 0.00 | 0.61 0.57", "Cu7 | 3.12 1.13 -1.03 | 0.06 0.01 -0.01 | 0.07 0.00 | 0.60 0.57", "Cu8 | -3.11 1.12 1.07 | -0.06 0.01 0.01 | 0.07 0.00 | 0.60 0.57", "O1 | 2.11 -2.07 2.16 | 0.04 -0.01 0.01 | 0.01 0.00 | -1.16 -1.16", "O2 | 2.13 -2.08 -2.13 | -0.01 0.02 0.03 | 0.00 0.00 | -1.17 -1.17", "O3 | -4.18 0.07 0.02 | -0.06 0.01 0.00 | 0.02 0.00 | -1.16 -1.16", "O4 | 4.19 0.07 0.03 | 0.06 0.00 0.00 | 0.02 0.00 | -1.16 -1.16"]}, "curves_in_HSE06": {"columns": "x | Q in u½Å | the cell's energy in eV above its own minimum, of N_O(0) | of N_O(-1). Brackets mark a point that the curve leaves out, as one charge's electrons are changing their state there or before it, and a dash one that wasn't obtained.", "points": ["-7.03 | -17.07 | 2.630 | 3.282", "-5.30 | -12.88 | 1.421 | 1.943", "-3.57 | -8.66 | 0.615 | 0.989", "-1.77 | -4.30 | 0.146 | 0.356", "0.00 | 0.00 | 0.000 | 0.046", "0.25 | 0.61 | 0.003 | 0.026", "0.50 | 1.21 | 0.011 | 0.012", "0.75 | 1.82 | 0.025 | 0.003", "1.00 | 2.43 | 0.043 | 0.000", "2.74 | 6.66 | (0.192) | 0.136", "4.66 | 11.30 | – | 0.600", "6.56 | 15.93 | – | 1.407", "8.51 | 20.66 | – | 2.615"]}, "host_crystal": {"primitive_cell_Å": ["4.2470 0.0000 0.0000", "0.0000 4.2470 0.0000", "0.0000 0.0000 4.2470"], "supercell_matrix": [[-2, 1, 2], [2, -2, 1], [2, 1, 2]], "nearest_image_Å": 12.7, "means_over_directions_in_HSE06": {"optical_permittivity": 6.43, "static_permittivity": 7.32, "mean_longitudinal_optical_phonon_meV": 73}, "masses_of_one_band_and_valley_in_HSE06": {"electron": {"density_of_states": 0.86, "harmonic_mean": 0.86}, "hole": {"density_of_states": 1.9, "harmonic_mean": 0.49}}}, "notes_on_the_results": {"notes_with_values_in_HSE06_unless_they_name_another_method": ["In HISS the carrier changes its orbital on the defect between the minima. The curves keep to one orbital, so barriers beyond that change are less sure."]}, "run_times": ["HSE06 relaxation and search for lower electronic states in our DFT code, 3 runs (120 atoms): 27 to 32 s each on one H100.", "HSE06 in our DFT code: both charges' relaxations, the points of both curves, and the searches for lower electronic states (120 atoms): 210 s on one H100.", "HSE06 relaxation of the perfect supercell, and band edges in the primitive cell, in our DFT code (120 atoms): 11 s on one H100.", "HSE06 electron–phonon couplings with the band edges in our DFT code (120 atoms): 158 s on one H100.", "DD-r²SCAN in our DFT code: both charges' relaxations, the points of both curves, and the searches for lower electronic states (120 atoms): 242 s on one H100.", "DD-r²SCAN relaxation of the perfect supercell, and band edges in the primitive cell, in our DFT code (120 atoms): 13 s on one H100.", "HISS in our DFT code: both charges' relaxations, the points of both curves, and the searches for lower electronic states (120 atoms): 299 s on one H100.", "HISS relaxation of the perfect supercell, and band edges in the primitive cell, in our DFT code (120 atoms): 23 s on one H100.", "r²SCAN in our DFT code: both charges' relaxations, the points of both curves, and the searches for lower electronic states (120 atoms): 944 s on 32 vCPUs (AMD EPYC 9755).", "r²SCAN relaxation of the perfect supercell, and band edges in the primitive cell, in our DFT code (120 atoms): 19 s on 32 vCPUs (AMD EPYC)."]}